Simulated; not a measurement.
{"formula": "Ag3SbS4", "space_group": "I-42m", "property": "refractive index and optical absorption", "method": {"name": "r²SCAN by independent particles, moved to HSE06's gap, without excitons, local fields, phonons or spin–orbit coupling", "program": "dft", "known_error": "In our tests on 54 crystals with direct gaps over 1.2 eV, it missed the refractive index measured below the gap by 3% on average, while Abbe numbers were about a quarter too high, and absorption near the edge was often only half the measured."}, "notes": ["The onsets share the error of HSE06's gap. In our tests on 80 compounds of Cu or Ag, HSE06 missed the measured gap by 0.35 eV on average, and was usually too narrow.", "The remaining notes are on the crystal's structure and ground state.", "r²SCAN puts Cu's and Ag's filled d levels too high, so such a compound's gap is typically 0.6 to 1.1 eV too narrow, and can close."], "caution": "Some of these results are doubtful; see the notes after them.", "values": {"refractive_index_at_long_wavelengths": 2.76, "electronic_permittivity": 7.62, "refractive_index_at_589_nm": 3.17, "refractive_index_at_589_nm_by_polarisation": {"across c": 3.17, "along c": 3.16}, "birefringence_at_long_wavelengths": 0.032, "birefringence_at_589_nm": 0.019, "abbe_number": null, "onset_of_direct_absorption_at_1_per_μm_eV": 1.19, "onset_above_band_gap_eV": 0.02, "onset_of_direct_absorption_at_10_per_μm_eV": 1.96, "direct_absorption_at_589_nm_per_μm": 14, "efficiency_of_an_ideal_solar_cell_0.5_μm_thick_by_direct_absorption_percent": 32.3}, "structure": {"cell": {"a": 5.814, "c": 11.476}, "sites": [["Ag", "2a", 0, 0, 0], ["Ag", "4d", 0, 0.5, 0.25], ["Sb", "2b", 0, 0, 0.5], ["S", "8i", 0.2356, 0.2356, 0.3796]], "relaxed_in": "r²SCAN", "starting_structure": "a calculated one from the Open Quantum Materials Database"}, "ground_state": {"method": "r²SCAN", "program": "dft", "energy_above_hull_meV_per_atom": 14, "magnetic_order": "none"}, "notes_on_the_results": {"notes": ["Every transition is moved up by 0.67 eV, which makes the least direct gap 1.16 eV, as in HSE06. That is also its band gap.", "The transition across r²SCAN's least direct gap, at Γ, is allowed: its Kane energy 2|p|²/m is 2.7 eV, as a mean over polarisations (4.1 across c and 0.00 along c). That is summed over the 2 transitions within about 0.03 eV of the lowest. Another strong transition lies only 0.06 eV higher, and isn't counted.", "The polarisations' onsets lie close together: their spread, from where one reaches 1 per μm to where all do, is 0.06 eV.", "Up to 8 eV, the mean ε₂, smoothed, has peaks of 5.9 at 2.3 eV, 6.4 at 4.5 eV, 7.5 at 5.2 eV and 8.3 at 7.4 eV.", "Light of 589 nm lies above the direct gap, so the index there is the real part of a complex one, which we haven't tested and which can change fast with the wavelength. The mean index doesn't rise from 656 nm to 486, where it is 3.05 and 2.46, so it has no Abbe number.", "Sunlight (AM1.5G) offers 41.8 mA/cm² above the band gap of 1.16 eV, of which a film 500 nm thick on a mirror, with no reflection at its front, absorbs 40.4. With only the radiative loss of a perfect absorber with that gap, a film's efficiency would be 32.3%. That is as uncertain as the absorption near the edge.", "The shift exceeds the gap that it corrects, so the strength of the absorption near the edge is uncertain."]}, "run_times": {"this_property": ["HSE06 single point with band energies (8 atoms, 75 k-points, bands at 4 k-points): 51 s on 16 vCPUs (AMD EPYC).", "r²SCAN single point with independent-particle optics, 2 runs (8 atoms, 200 k-points): 9 s (1 k-point for the optics, 11 empty bands) and 2.0 min (37 empty bands) on 4 vCPUs (AMD EPYC).", "Together these used 22 vCPU-minutes."]}}